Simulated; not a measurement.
{"formula": "CsRbCd2F6", "space_group": "P4/mmm", "property": "relaxed structure and formation energy", "method": {"name": "r²SCAN", "program": "dft", "known_error": "On oxides and halides in our tests, it missed measured formation enthalpies by 0.07 eV per atom and volumes by 1% on average. Its competing phases and elements may have used any of our builds. Put on one zero, their energies agreed within 0.13 meV per atom in nine of ten, but about one magnetic run in fifty ended in another state."}, "notes": ["A learned potential took the relaxation's first steps, and DFT finished it. No distortion of lower symmetry was looked for, except any that an order of spins or orbitals brings, so the crystal may be unstable against one.", "The hull is built from a list of measured and predicted phases of these elements, in the same method. Most of those were relaxed by a learned potential and then loosely by DFT, which in a few left the potential's cell as it was.", "A label such as F1 counts that element's sites, in the structure's order.", "The formation energy is relative to bcc Cs, bcc Rb, hcp Cd and F₂ molecules.", "Our list of phases has no other structure of this formula, so none was compared.", "The gap of a halide in r²SCAN is typically 25 to 35% too narrow, by our tests."], "values": {"formation_energy_eV_per_atom": -2.721, "energy_above_hull_meV_per_atom": 0, "cohesive_energy_eV_per_atom": 3.61, "band_gap_eV": 4.06, "gap_is_direct": false, "least_direct_gap_eV": 5.46, "density_g_per_cm3": 5.27, "volume_Å3_per_atom": 17.56, "magnetic_order": "none", "dimensions_of_bonding": 3, "is_polar": false, "nearest_neighbours_Å": {"Cd–F": 2.2, "Rb–F": 3.1, "Cs–F": 3.14}, "neighbours": {"Cs": "12 F (4 at 3.14 and 8 at 3.19 Å) [CsF₁₂ cuboctahedron]", "Rb": "12 F (8 at 3.10 and 4 at 3.14 Å) [RbF₁₂ cuboctahedron]", "Cd": "6 F (1 at 2.20, 4 at 2.22 and 1 at 2.24 Å) [CdF₆ octahedron]", "F1": "2 Cd at 2.24 Å (180° apart) and 4 Cs at 3.14 Å", "F2": "2 Cd at 2.20 Å (180° apart) and 4 Rb at 3.14 Å", "F3": "2 Cd at 2.22 Å (178° apart), 2 Rb at 3.10 Å and 2 Cs at 3.19 Å"}, "shortest_distances_of_other_pairs_Å": {"Rb–Cd": 3.84, "Cs–Cd": 3.86}, "lowest_mixture_of_other_formulas": [{"formula": "CsCdF3", "space_group": "Pm-3m", "share_of_atoms": 0.5, "formation_energy_eV_per_atom": -2.729, "structure_is_from": "the Materials Project"}, {"formula": "RbCdF3", "space_group": "Pm-3m", "share_of_atoms": 0.5, "formation_energy_eV_per_atom": -2.712, "structure_is_from": "the Materials Project"}], "energy_above_that_mixture_meV_per_atom": 0}, "structure": {"cell": {"a": 4.445, "c": 8.887}, "sites": [["Cs", "1a", 0, 0, 0], ["Rb", "1b", 0, 0, 0.5], ["Cd", "2h", 0.5, 0.5, 0.252], ["F", "1c", 0.5, 0.5, 0], ["F", "1d", 0.5, 0.5, 0.5], ["F", "4i", 0, 0.5, 0.257]], "relaxed_in": "r²SCAN", "before_relaxation": {"source": "a calculated one, made by putting other elements into a structure from the Materials Project or the Crystallography Open Database and relaxing it with the learned potential PET-OMat", "space_group": "P4/mmm", "cell": {"a": 4.533, "c": 9.055}, "sites": [["Cs", "1a", 0, 0, 0], ["Rb", "1b", 0, 0, 0.5], ["Cd", "2h", 0.5, 0.5, 0.2521], ["F", "1c", 0.5, 0.5, 0], ["F", "1d", 0.5, 0.5, 0.5], ["F", "4i", 0, 0.5, 0.2562]]}}, "notes_on_the_results": {"notes": ["Through its 6 F, Cd shares corners with 6 Cd (Cd–F–Cd 178 to 180°). That count leaves out Cs and Rb.", "No moments survive from a start with parallel spins.", "The band gap is indirect, from M to Γ. The least direct gap lies at Γ."]}, "run_times": {"relaxation_and_ground_state": ["r²SCAN single point, 2 runs (10 atoms): 12 s (75 k-points, spin-polarised) and 12 s (216 k-points) on 4 vCPUs (Intel Xeon).", "r²SCAN relaxation (10 atoms, 75 k-points, 4 steps): 11 s on 4 vCPUs (Intel Xeon).", "r²SCAN single point with band energies, 3 runs (10 atoms, 75 k-points): from 7 s (bands at 7 k-points) to 13 s (bands at 58 k-points) on 4 vCPUs (Intel Xeon), summing to 30 s.", "Together these used 4.3 vCPU-minutes."]}}